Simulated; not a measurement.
{"formula": "CuS2Cl6", "space_group": "P-1", "property": "band gap", "method": {"name": "HSE06, without phonons or spin–orbit coupling", "program": "dft", "known_error": "In our tests on 44 magnetic insulators of 3d metals, HSE06 missed the measured gap, mostly an edge of absorption, by 0.7 eV on average, and was usually too wide."}, "notes": ["Whether the gap is direct is judged in the zone of the magnetic cell, which is twice as large as the crystal's primitive cell and folds its bands.", "The remaining notes are on the crystal's structure and ground state.", "r²SCAN binds monovalent Cu in halides too weakly against divalent Cu and the metal, by 0.3 to 0.5 eV for each Cu atom in our tests against measurement. So it makes the real CuCl, CuBr and CuI unstable, and halides with less Cu too stable.", "A non-collinear magnetic order, of which none was calculated, may be lower.", "r²SCAN+rVV10 can choose the wrong magnetic order, or give one to a crystal that really has none."], "structure": {"cell": {"a": 3.796, "b": 7.261, "c": 8.149, "alpha": 102.48, "beta": 103.08, "gamma": 90.13}, "sites": [["Cu", "1a", 0, 0, 0], ["S", "2i", 0.3167, 0.2335, 0.235], ["Cl", "2i", 0.079, 0.4784, 0.2104], ["Cl", "2i", 0.2355, 0.1965, 0.4627], ["Cl", "2i", 0.3216, 0.1472, 0.8615]], "relaxed_in": "r²SCAN+rVV10", "starting_structure": "a calculated one, made by putting other elements into a structure from the Materials Project or the Crystallography Open Database and relaxing it with the learned potential PET-OMat"}, "values": {"band_gap_eV": 2.08, "gap_type": "indirect", "least_direct_gap_eV": 2.15, "sizes_of_the_largest_moments_within_atomic_spheres_μB": {"Cu": 0.55}}, "ground_state": {"method": "r²SCAN+rVV10", "program": "dft", "energy_above_hull_meV_per_atom": 28, "band_gap_eV": 0.78, "magnetic_order": "antiferromagnetic"}, "run_times": {"this_property": ["HSE06 single point with band energies (18 atoms, 18 k-points, bands at 8 k-points, spin-polarised): 50 s on 16 vCPUs (Intel Xeon)."]}}